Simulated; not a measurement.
{"formula": "LaBN2", "space_group": "P-1", "property": "surface energy and band edges", "of": {"face": "(1 -1 0)", "termination": "half a plane of N, with B at 0.84 Å beneath it as cut"}, "method": {"name": "r²SCAN on a slab, with HSE06 for the band edges that are marked so", "program": "dft", "known_error": "In our tests on ten faces, ionisation energies were on average 0.4 eV off in HSE06 and 0.8 in r²SCAN, and up to 1.1 and 1.7 too low (MgO), and seven faces' affinities 0.3 and 0.4 eV off on average, and up to 0.9 and 1.2; the surface energy is untested."}, "notes": ["The band edges are the crystal's own, and leave out the face's states in the gap.", "The cut leaves half of one plane on each side, and a face that ends in a whole plane can have very different values.", "The cut breaks 22.2 La–N (2.56 to 3.32 Å) bonds per nm², besides 14.8 La–B (2.94 to 3.80 Å) and 11.1 La–La (3.59 to 3.74 Å) contacts, for the two new faces together.", "The slab is bare and stoichiometric. A learned potential (PET-OMat) chose its cut and starting positions, from which r²SCAN relaxed it, with its middle held. A reconstruction may have been missed.", "The remaining notes are on the crystal's structure and ground state.", "The gap in r²SCAN is typically 20 to 30% too narrow, by our tests."], "structure": {"cell": {"a": 6.613, "b": 6.929, "c": 7.817, "alpha": 105.95, "beta": 90.6, "gamma": 115.89}, "sites": [["La", "2i", 0.0332, 0.2826, 0.0782], ["La", "2i", 0.0394, 0.2852, 0.5627], ["La", "2i", 0.4436, 0.1629, 0.7979], ["B", "2i", 0.2342, 0.0809, 0.2744], ["B", "2i", 0.3984, 0.7095, 0.8269], ["B", "2i", 0.3987, 0.7215, 0.5143], ["N", "2i", 0.0125, 0.0169, 0.7516], ["N", "2i", 0.2625, 0.5909, 0.3402], ["N", "2i", 0.2665, 0.5548, 0.9212], ["N", "2i", 0.2723, 0.7149, 0.6709], ["N", "2i", 0.3535, 0.1401, 0.4559], ["N", "2i", 0.356, 0.1314, 0.1218]], "relaxed_in": "r²SCAN", "starting_structure": "a measured one from the Crystallography Open Database", "slab": {"atoms": 72, "thickness_A": 17.0, "surface_cell": {"a": 7.19, "b": 7.82, "gamma": 105.9}}}, "values": {"surface_energy_J_per_m2": 1.09, "ionisation_energy_eV": 4.33, "electron_affinity_eV": 1.86, "ionisation_energy_hse06_eV": 4.87, "electron_affinity_hse06_eV": 1.62, "gap_at_face_eV": 1.53, "filled_surface_states_above_valence_top_eV": 0.43, "empty_surface_states_below_conduction_bottom_eV": 0.51, "tensile_surface_stress_averaged_over_directions_N_per_m": -0.1, "outer_atoms_move_out_from_slab_middle_A": {"N": -0.39}}, "ground_state": {"method": "r²SCAN", "program": "dft", "energy_above_hull_meV_per_atom": 0, "magnetic_order": "none"}, "notes_on_the_results": {"notes": ["Another cut of this face gives 1.08 J/m².", "The remaining notes are on the crystal's structure and ground state.", "An estimate puts this formula's other structure higher. It rests on a stored DFT result in the DFT code's r²SCAN+rVV10, shifted by a fit to the scale of the DFT code's r²SCAN. Only the shift depends on a structure that a learned potential relaxed."]}, "run_times": {"this_property": ["The learned potential PET-OMat, first guess at the structure, which DFT may not use (24 atoms): 19 s on 4 vCPUs (Intel Xeon).", "The learned potential PET-OMat, screening and relaxations of candidate slabs, 3 runs (at most 128 atoms): from 2.5 min (1 face) to 14 min (15 faces) on 16 vCPUs, summing to 20 min.", "r²SCAN relaxation in a fixed cell, 10 runs (9 k-points, cell with vacuum): from 23 s (48 atoms, 6 steps) to 53 s (72 atoms, 8 steps) on 16 vCPUs (AMD EPYC), summing to 5.2 min.", "r²SCAN single point, 17 runs: from 7 s (24 atoms, 45 k-points) to 26 s (72 atoms, 12 k-points, cell with vacuum) on 16 vCPUs (AMD EPYC), summing to 4.7 min.", "r²SCAN single point (48 atoms, 4 k-points, cell with vacuum): 24 s on 4 vCPUs (AMD EPYC).", "r²SCAN single point with band energies, 6 runs: from 9 s (24 atoms, 48 k-points, bands at 1 k-point) to 60 s (72 atoms, 12 k-points, bands at 20 k-points, cell with vacuum) on 16 vCPUs (AMD EPYC), summing to 4.4 min.", "r²SCAN single point with band energies (24 atoms, 24 k-points, bands at 1 k-point): 14 s on 4 vCPUs (AMD EPYC).", "HSE06 single point with band energies (24 atoms, 48 k-points, bands at 3 k-points): 45 s on 16 vCPUs (AMD EPYC).", "HSE06 single point, 5 runs (48 atoms, 4 k-points, cell with vacuum): 9.3 to 24 min each on 16 vCPUs (AMD EPYC), summing to 92 min.", "Together these used 34 vCPU-hours.", "These runs were for 5 cuts of its faces together."]}}